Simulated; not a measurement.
{"formula": "Y2Si2O7", "space_group": "Pnma", "property": "lattice thermal conductivity", "of": {"temperature_K": 300}, "method": {"name": "the phonons' Boltzmann equation with three-phonon, four-phonon and isotope scattering, and wave-like tunnelling between branches, on forces from r²SCAN", "program": "The DFT code, phono3py 4.13 and FourPhonon 1.3, with our own scripts for the force constants", "known_error": "In our test of r²SCAN near 300 K on 44 crystals that are bonded in three dimensions, it lay typically 13% above single crystals' measured values and 50% above polycrystals', and one in ten was off by a factor of 2."}, "notes": ["The crystal is taken as perfectly ordered, and any mixing of its elements on one kind of site, as in a solid solution, would usually lower the conductivity, and greatly if their masses differ widely.", "The conductivity is a mean over directions, for the perfect lattice as it is at 0 K, whether or not that survives to this temperature.", "The force constants were fitted to the forces in 36 randomly displaced supercells, with Born charges found by perturbation theory with r²SCAN.", "The strongest bonds set the cubic forces' share, which says little of a loosely held atom.", "The carriers' medians are weighted by the heat that each mode carries, and that of the free path needn't be the product of the other two. These medians follow whichever modes still carry the heat, so more scattering can raise them.", "Branches are counted from the lowest at each wavevector.", "The phonons' mesh has 105 wavevectors, and a listed mode's share of the heat is that of all its equivalent wavevectors together. The modes nearest Γ also stand for the longer waves that the mesh misses, so their shares, and those of the lowest frequencies, depend on the mesh.", "Tunnelling between branches is in the conductivity, and is left out of the shares of the heat and of the medians.", "The grains' walls are taken to scatter every phonon. The values by axis within one grain have the bulk crystal's tunnelling.", "An element's sites are numbered in the order in which the structure lists them.", "Wavevectors q are in the reciprocal axes of the conventional cell.", "The remaining notes are on the crystal's structure and ground state.", "The gap in r²SCAN is typically 20 to 30% too narrow, by our tests."], "caution": "The crystal's structure or ground state is in some doubt; see the notes after the results.", "values": {"conductivity_W_per_m_K": 5.8, "conductivity_by_axis_W_per_m_K": {"a": 5.0, "b": 6.5, "c": 6.0}, "isotopically_pure_conductivity_W_per_m_K": 5.9, "conductivity_in_100_nm_grains_W_per_m_K": 3.8, "conductivity_by_axis_within_one_100_nm_grain_W_per_m_K": {"a": 3.2, "b": 4.3, "c": 3.9}, "frequency_below_which_heat_is_carried_in_100_nm_grains_cm-1": {"50%": 80, "90%": 192}, "percent_of_heat_by_the_lowest_three_branches_in_100_nm_grains": 54, "lattice_thermal_diffusivity_mm2_per_s": 2.6, "isochoric_heat_capacity_MJ_per_m3_K": 2.23, "heat_carriers": {"median_free_path_nm": 51, "median_speed_km_per_s": 3.6, "median_lifetime_ps": 13, "percent_of_heat_capacity_that_carries_half_the_heat": 0.61}, "frequency_below_which_heat_is_carried_cm-1": {"50%": 66, "90%": 150}, "percent_of_heat_by_frequency_cm-1": {"0 to 50": 28, "50 to 75": 33, "75 to 100": 17, "100 to 125": 8, "125 to 150": 4, "150 to 175": 2, "175 to 200": 2, "200 to 225": 1, "over 225": 5}, "percent_of_heat_by_branch": {"1": 29, "2": 21, "3": 16, "4": 5, "5": 7, "6": 2, "7 to 132": 20}, "modes_that_carry_the_most_heat": [{"branch": 3, "at": "q = (0, 1/5, 0)", "equivalent_wavevectors": 2, "frequency_cm-1": 58, "speed_km_per_s": 6.9, "lifetime_ps": 20, "percent_of_heat": 4.2}, {"branch": 3, "at": "q = (0, 0, 1/7)", "equivalent_wavevectors": 2, "frequency_cm-1": 61, "speed_km_per_s": 6.1, "lifetime_ps": 20, "percent_of_heat": 4.2}, {"branch": 1, "at": "q = (1/3, 0, 0)", "equivalent_wavevectors": 2, "frequency_cm-1": 32, "speed_km_per_s": 3.9, "lifetime_ps": 46, "percent_of_heat": 3.3}, {"branch": 2, "at": "q = (1/3, 0, 0)", "equivalent_wavevectors": 2, "frequency_cm-1": 33, "speed_km_per_s": 4.0, "lifetime_ps": 41, "percent_of_heat": 3.1}, {"branch": 1, "at": "q = (1/3, 0, 1/7)", "equivalent_wavevectors": 4, "frequency_cm-1": 45, "speed_km_per_s": 3.4, "lifetime_ps": 30, "percent_of_heat": 3.1}, {"branch": 2, "at": "q = (0, 1/5, 0)", "equivalent_wavevectors": 2, "frequency_cm-1": 42, "speed_km_per_s": 5.0, "lifetime_ps": 27, "percent_of_heat": 3.0}, {"branch": 1, "at": "q = (1/3, 1/5, 1/7)", "equivalent_wavevectors": 8, "frequency_cm-1": 50, "speed_km_per_s": 3.2, "lifetime_ps": 19, "percent_of_heat": 3.0}, {"branch": 1, "at": "q = (0, 1/5, 1/7)", "equivalent_wavevectors": 4, "frequency_cm-1": 39, "speed_km_per_s": 3.0, "lifetime_ps": 39, "percent_of_heat": 3.0}], "heat_capacity_weighted_anharmonic_linewidth_percent_of_frequency": 1.5, "cubic_forces_at_classical_thermal_displacements_percent_of_harmonic": 13, "four_phonon_percent_of_heat_carrying_phonons_scattering": 3, "tunnelling_percent_of_conductivity": 8}, "measured": ["Measured on Y2Si2O7 (C2/m): thermal conductivity 6.3 W/(m K) (polycrystal, 295 K, steady-state thermoreflectance).", "Measured on Y2Si2O7 (C2/m): thermal conductivity 6.5 W/(m K) (polycrystal, 295 K, TDTR on single grains).", "Measured on Y2Si2O7 (C2/m): thermal conductivity 5.4 W/(m K) (295 K)."], "structure": {"cell": {"a": 13.68, "b": 8.154, "c": 5.032}, "sites": [["Y", "8d", 0.1255, 0.0096, 0.1605], ["Si", "4c", 0.1812, 0.25, 0.6222], ["Si", "4c", 0.4595, 0.25, 0.1246], ["O", "4c", 0.0797, 0.25, 0.4391], ["O", "4c", 0.1552, 0.25, 0.9336], ["O", "4c", 0.3995, 0.25, 0.8482], ["O", "8d", 0.0476, 0.5812, 0.7913], ["O", "8d", 0.2328, 0.0858, 0.5115]], "relaxed_in": "r²SCAN", "starting_structure": "a calculated one from the Materials Project"}, "ground_state": {"method": "r²SCAN", "program": "dft", "energy_above_hull_meV_per_atom": 5, "magnetic_order": "none"}, "notes_on_the_results": {"notes": ["The conductivity would be 3% higher without four-phonon scattering, and unchanged in the relaxation-time approximation.", "Our own correction for the longest sound waves, which phono3py's mesh samples poorly, gives 19% of the conductivity.", "Tunnelling isn't calculated again for the mean values without four-phonon scattering, with one isotope of each element and in grains, but is held at 0.47 W/(m K).", "By the fitted force constants, the lowest optical mode at Γ is 81 cm⁻¹, moving the atoms mostly along c, with 55% of its kinetic energy on Y, 29% on O (12% on O4) and 16% on Si (10% on Si2); and the lowest mode of the waves that double the cell, at q = (1/2, 0, 0), is 47 cm⁻¹, moving the atoms mostly along c, with 54% of its kinetic energy on Y, 31% on O and 16% on Si.", "A separate calculation of its harmonic spectrum, by frozen waves, found no imaginary mode at its own wavevectors.", "The remaining notes are on the crystal's structure and ground state.", "The crystal lies 5 meV per atom above another structure of this formula, a measured one (COD 2013549) in space group C2/m."]}, "run_times": {"this_property": ["Drawing of randomly displaced supercells: 4 s on 4 vCPUs (AMD EPYC).", "r²SCAN single point, 40 runs: from 12 s (132 atoms, 2 k-points) to 75 s (220 atoms, 4 k-points) on 16 vCPUs (AMD EPYC), summing to 18 min.", "r²SCAN DFPT permittivity and Born charges with their ground state (44 atoms, 24 k-points, further k-points of its own for the field's response): 48 s on 16 vCPUs (AMD EPYC).", "phono3py and FourPhonon, phonon Boltzmann transport with three-phonon scattering and randomly sampled four-phonon processes, after a fit of force constants to given forces (44 atoms, 105 three-phonon q-points): 6.7 min on 16 vCPUs (AMD EPYC).", "Together these used 6.7 vCPU-hours."]}}